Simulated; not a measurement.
{"formula": "TmAcWO6", "space_group": "P312", "property": "point defect", "of": {"defect": "Mg on Ac's site"}, "method": {"name": "HSE06 supercell at one k-point, with the atoms held where r²SCAN left them after a search in PBEsol, and corrected for its size", "program": "VASP 6.6.1, with our DFT code for the band gap and the permittivities, and pydefect 0.10.1 for the correction", "known_error": "Only two deep acceptors' levels were checked, which were 0.06 and 0.13 eV deeper than measured; it binds localised holes less deeply than our study in r²SCAN, by up to 2 eV in the widest gaps."}, "notes": ["Charges from +3 to −1 were calculated, in a supercell of 54 atoms whose images lie 9.5 Å apart. There, at one mean-value k-point, away from Γ, VASP relaxed 16 defect structures with PBEsol, and then, with r²SCAN, the best at each charge that the defect held. A relaxation stops, often at its first step in the second functional, once it is predicted to gain under 4 meV more in the first or 8 meV in the second, and that gain is counted. One that runs out of steps may have up to 50 meV left. The size correction (after Kumagai and Oba) uses a static permittivity of 22 to 23 by axis.", "Only the nearest neighbours are listed, so longer bonds may be left out.", "In such a compound of W, HSE06's gap may be too wide as well as too narrow, and the levels' depths err with it.", "The remaining notes are on the crystal's structure and ground state.", "Tm is calculated as trivalent, with its 4f electrons held in the core, so their moment and levels are left out. Its PAW file is pslibrary's, regenerated with an added f projector that was set by agreement with VASP.", "Tm's empty 4f level may really lie below the conduction band, and narrow the gap.", "The gap in r²SCAN is usually too narrow, unless a real 4f level lies inside it.", "With spin–orbit coupling a gap in r²SCAN is usually too narrow, so it needn't be nearer the real one than the gap without.", "The ground state's values with spin–orbit coupling are our DFT code's without it, plus the changes that VASP finds in r²SCAN, since our DFT code can't add it with our PAW files that hold 4f electrons in the core."], "caution": "Some of these results are doubtful; see the notes after them.", "values": {"host_band_gap_eV": 4.68, "stable_charges": null, "transition_levels": [{"charges": "+2/0", "above_valence_band_eV": null, "below_conduction_band_eV": null}, {"charges": "0/-1", "above_valence_band_eV": 0.94, "below_conduction_band_eV": 3.74}]}, "structure": {"cell": {"a": 5.498, "c": 5.224}, "sites": [["Tm", "1a", 0, 0, 0], ["Ac", "1d", "1/3", "2/3", 0.5], ["W", "1e", "2/3", "1/3", 0], ["O", "6l", 0.3692, 0.0546, 0.7906]], "relaxed_in": "r²SCAN", "starting_structure": "a calculated one from the Alexandria database"}, "ground_state": {"method": "r²SCAN", "program": "our DFT code", "energy_above_hull_meV_per_atom": 65, "magnetic_order_without_4f_moments": "none"}, "notes_on_the_results": {"notes": ["VASP then ran HSE06 on four of the defect's structures and on the perfect cell, with the atoms held. Those are the states that were stable in r²SCAN or might become so, and the hybrid hasn't tested any other charge. The valence-band top is the perfect cell's highest level, moved by r²SCAN's step from its k-point to the true top, and the gap of 4.7 eV is HSE06's by our DFT code. These values leave out spin–orbit coupling, which narrows the ground state's gap by 0.13 eV. The 4f electrons of Tm are held in the core, so any band edge, level or trapping that they would bring is left out.", "The study in r²SCAN has these doubts. The closed shell at a charge of +1 came out unstable beside a stable open one, from whose structure it wasn't started. So a lower form or spin of it may have been missed, and its energy and levels aren't settled. By this method a hole also traps itself in the perfect crystal, by 0.78 eV, so no more than the rest of its depth binds it to the defect. The hybrid ran only on its structures, so a level beside a charge of +1 isn't settled here either.", "As the Fermi level rises through the gap, the defect's charge seems to go from +2 to 0, then −1. (+2/0) isn't settled, and came out 0.87 eV above the valence-band top and 3.81 eV below the conduction-band bottom. It takes more than one electron at once, but there the charge +1 lies 0.01 eV higher, so near that a negative U isn't shown. (0/−1) lies 0.94 eV above the valence-band top and 3.74 eV below the conduction-band bottom.", "Counting from the valence-band top, the study from r²SCAN's energies, in the same gap, has (+2/0) unsettled at 0.65 eV; (0/−1) at 1.12 eV. That study's energy at a charge of 0 isn't plain r²SCAN's, whose self-interaction tends to spread a carrier. The trapped hole's energy is taken from its orbital, as calculated in the same structure without that carrier. Not all of that study's levels are settled.", "At a charge of −1, it has 4 O at 1.97 to 2.09 Å, where Ac had 6 O at 2.54 Å (of which 3 O are now 3.58 to 3.75 Å away), and lies 1.5 Å off the site. At a charge of 0, with one unpaired electron and 76% of the atoms' spin on one O, it has 4 O at 1.98 to 2.09 Å, where Ac had 6 O at 2.54 Å (of which 3 O are now 3.50 to 3.78 Å away), and lies 1.5 Å off the site. At a charge of +2, with one unpaired electron and 90% of the atoms' spin on two O, it has 3 O at 1.95 to 1.99 Å, where Ac had 6 O at 2.54 Å (of which 3 O are now 3.05 to 3.18 Å away), and lies 0.9 Å off the site, and one O atom has moved 1.2 Å off its site, and two O have formed a bond of 1.37 Å.", "At a charge of +2, HSE06 leaves a force of 1.6 eV/Å, net of any in the perfect cell, on an atom, so that state might gain up to some tenths of an eV by relaxing. With self-interaction taken out, the study in r²SCAN traps a hole 1.12 eV from the valence-band top, at a charge of 0. Methods can differ by half an eV or more on such a carrier, even on one structure.", "The remaining notes are on the crystal's structure and ground state.", "The ground state's band edges weren't searched for again with spin–orbit coupling, so its gap with that may be too wide."]}, "run_times": {"this_property": ["Our DFT code, r²SCAN single point (9 atoms, 81 k-points): 8 s on 4 vCPUs (Intel Xeon).", "Our DFT code, HSE06 single point with band energies (9 atoms, 4×4×4 k-mesh, bands at 1 k-point): 1.9 min on 16 vCPUs (Intel Xeon).", "Our DFT code, r²SCAN single point with band energies (9 atoms, 150 k-points, bands at 4 k-points): 15 s on 4 vCPUs (Intel Xeon).", "Our DFT code, r²SCAN DFPT Γ-point phonons, permittivity and Born charges with their ground state (9 atoms, 81 k-points, 160-point k-mesh for the field's response in a reduced basis, 432-point k-mesh for the sum of the electric susceptibility): 3.6 min on 16 vCPUs (Intel Xeon).", "pydefect, finite-size charge corrections, 29 runs: 2 to 4 s each on 4 vCPUs (AMD EPYC), summing to 84 s.", "Its runs, timed or not, include those on the perfect crystal, and the semilocal search for the defect's structures."]}}